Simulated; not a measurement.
{"material": "amorphous Ca₂Sm₂O₅ on GaN", "family": "amorphous insulators on GaN and silicon carbide", "design": {"channel": "GaN", "host": "Ca", "guest": "Sm", "share": 0.5, "nitrogen": 0}, "what": "one periodic stack of partly crystallised Ca₂Sm₂O₅ and GaN(0001), with two interfaces", "formula": "Ca24Ga120Sm24H18N120O69", "method": "Quenched from the melt with the learned potential PET-MAD, and partly relaxed in r²SCAN (our DFT code) with the channel's inner planes held. The barriers use this stack's line-up, HSE06 edges for the channel, and dielectric-dependent PBE0 edges for the vibrating glass. The channel is two mirrored halves, whose backs are capped with hydrogen and face each other across a gap.", "check_against_measurements": {"summary": "Barriers for holes were compared with 18 photoemission values from three groups, mostly of simple oxides on GaN. A change of insulator within one group's values was 0.63 eV off, against 1.03 eV for predicting no change, but among the metal oxides alone it was hardly better than predicting no change. Barriers for electrons failed the same check (1.6 eV off, no better than no change), and oxynitrides, the interface's own dipole and the other properties are unchecked.", "properties": {"barrier for holes": {"bar": "missed, with an error in a change of 0.63 eV, where 0.5 was allowed and predicting no change gives 1.03", "least_change_taken_as_resolved": "0.65 eV"}}, "failed": {"barrier for electrons": "an error in a change of 1.63 eV, against a bar of 0.50 and 1.60 for predicting no change"}}, "known_limit": "Against 12 measured cases on GaN and SiC, ten of this method's conduction edges were within about 0.8 eV, as often high as low. MgO's was about 3 eV too low, and that of an oxide of Al and Ti 1.5 eV too high. So a change in the barrier for electrons between insulators was no better than predicting none. Where our DFT code holds a lanthanide's 4f shell in the core, it uses pslibrary's PAW files with an added f projector. That projector was set by agreement with VASP, so a repeat in VASP isn't wholly independent.", "caveats": ["The learned potential treated Sm as Y. DFT has Sm with its 4f shell in the core, so the edges leave out any 4f levels.", "By our own rule, a cell is partly crystallised if its cations' strongest Bragg peak is over half a perfect crystal's. Glassy ones have 0.15 to 0.4 of it, and some lie between.", "The hybrid's gaps of these glasses can miss those of real films by about 2 eV either way. Silica's is 9.9 eV against a measured 8.9 (Afanas'ev and Stesmans, 2000), and MgO's barriers on GaN are 2.3 eV for holes and 0.1 for electrons, against a measured 1.2 and 2.8 (Supardan and colleagues, 2019)."], "quench_ps": 13.8, "partly_crystallised": true, "strongest_bragg_peak_of_the_cations": 0.566, "barriers_ev": {"electrons": 1.119, "holes": 0.615}, "r2scan_gap_at_one_k_point_ev": 2.063, "largest_force_left_ev_angstrom": 0.37, "structure_from_learned_potential": {"lattice_angstrom": [[9.567, 5.524, 0.0], [-9.567, 5.524, 0.0], [0.0, 0.0, 48.09]], "sites_fractional": [["Ga", 0.002, 0.5031, 0.5869], ["Ga", 0.1655, 0.8348, 0.573], ["Ga", 0.0069, 0.0005, 0.5837], ["Ga", 0.1569, 0.326, 0.5856], ["Ga", 0.3424, 0.6717, 0.5855], ["Ga", 0.3364, 0.172, 0.5844], ["Ga", 0.5004, 0.4979, 0.5764], ["Ga", 0.6734, 0.8314, 0.5816], ["Ga", 0.4933, 0.9989, 0.5842], ["Ga", 0.6756, 0.3319, 0.5862], ["Ga", 0.8339, 0.6641, 0.5833], ["Ga", 0.8174, 0.1473, 0.5843], ["N", 0.1715, 0.6675, 0.5709], ["N", 0.3319, 0.0044, 0.5689], ["N", 0.17, 0.17, 0.5701], ["N", 0.3297, 0.4973, 0.5718], ["N", 0.5042, 0.8359, 0.5703], ["N", 0.5078, 0.334, 0.5704], ["N", 0.6677, 0.6621, 0.5683], ["N", 0.8401, 0.9971, 0.5691], ["N", 0.6598, 0.162, 0.57], ["N", 0.8374, 0.4992, 0.5707], ["N", 0.9971, 0.8312, 0.5682], ["N", 0.9909, 0.3284, 0.5725], ["Ga", 0.1665, 0.6632, 0.529], ["Ga", 0.3364, 0.0034, 0.5282], ["Ga", 0.167, 0.1673, 0.5298], ["Ga", 0.3308, 0.4992, 0.5295], ["Ga", 0.5006, 0.8342, 0.5298], ["Ga", 0.5019, 0.3317, 0.5292], ["Ga", 0.6682, 0.6674, 0.5281], ["Ga", 0.8347, 0.0007, 0.5292], ["Ga", 0.6664, 0.1666, 0.5299], ["Ga", 0.8338, 0.4991, 0.5303], ["Ga", 0.9969, 0.8335, 0.5279], ["Ga", 0.9978, 0.3321, 0.531], ["N", 0.0, 0.5, 0.5161], ["N", 0.1667, 0.8333, 0.5161], ["N", 0.0, 0.0, 0.5161], ["N", 0.1667, 0.3333, 0.5161], ["N", 0.3333, 0.6667, 0.5161], ["N", 0.3333, 0.1667, 0.5161], ["N", 0.5, 0.5, 0.5161], ["N", 0.6667, 0.8333, 0.5161], ["N", 0.5, 0.0, 0.5161], ["N", 0.6667, 0.3333, 0.5161], ["N", 0.8333, 0.6667, 0.5161], ["N", 0.8333, 0.1667, 0.5161], ["Ga", 0.0, 0.5, 0.4754], ["Ga", 0.1667, 0.8333, 0.4754], ["Ga", 0.0, 0.0, 0.4754], ["Ga", 0.1667, 0.3333, 0.4754], ["Ga", 0.3333, 0.6667, 0.4754], ["Ga", 0.3333, 0.1667, 0.4754], ["Ga", 0.5, 0.5, 0.4754], ["Ga", 0.6667, 0.8333, 0.4754], ["Ga", 0.5, 0.0, 0.4754], ["Ga", 0.6667, 0.3333, 0.4754], ["Ga", 0.8333, 0.6667, 0.4754], ["Ga", 0.8333, 0.1667, 0.4754], ["N", 0.1667, 0.6667, 0.4621], ["N", 0.3333, 1.0, 0.4621], ["N", 0.1667, 0.1667, 0.4621], ["N", 0.3333, 0.5, 0.4621], ["N", 0.5, 0.8333, 0.4621], ["N", 0.5, 0.3333, 0.4621], ["N", 0.6667, 0.6667, 0.4621], ["N", 0.8333, 1.0, 0.4621], ["N", 0.6667, 0.1667, 0.4621], ["N", 0.8333, 0.5, 0.4621], ["N", 0.0, 0.8333, 0.4621], ["N", 1.0, 0.3333, 0.4621], ["Ga", 0.1667, 0.6667, 0.4214], ["Ga", 0.3333, 1.0, 0.4214], ["Ga", 0.1667, 0.1667, 0.4214], ["Ga", 0.3333, 0.5, 0.4214], ["Ga", 0.5, 0.8333, 0.4214], ["Ga", 0.5, 0.3333, 0.4214], ["Ga", 0.6667, 0.6667, 0.4214], ["Ga", 0.8333, 1.0, 0.4214], ["Ga", 0.6667, 0.1667, 0.4214], ["Ga", 0.8333, 0.5, 0.4214], ["Ga", 0.0, 0.8333, 0.4214], ["Ga", 1.0, 0.3333, 0.4214], ["N", 0.0, 0.5, 0.4081], ["N", 0.1667, 0.8333, 0.4081], ["N", 0.0, 0.0, 0.4081], ["N", 0.1667, 0.3333, 0.4081], ["N", 0.3333, 0.6667, 0.4081], ["N", 0.3333, 0.1667, 0.4081], ["N", 0.5, 0.5, 0.4081], ["N", 0.6667, 0.8333, 0.4081], ["N", 0.5, 0.0, 0.4081], ["N", 0.6667, 0.3333, 0.4081], ["N", 0.8333, 0.6667, 0.4081], ["N", 0.8333, 0.1667, 0.4081], ["Ga", 0.0, 0.5, 0.3674], ["Ga", 0.1667, 0.8333, 0.3674], ["Ga", 0.0, 0.0, 0.3674], ["Ga", 0.1667, 0.3333, 0.3674], ["Ga", 0.3333, 0.6667, 0.3674], ["Ga", 0.3333, 0.1667, 0.3674], ["Ga", 0.5, 0.5, 0.3674], ["Ga", 0.6667, 0.8333, 0.3674], ["Ga", 0.5, 0.0, 0.3674], ["Ga", 0.6667, 0.3333, 0.3674], ["Ga", 0.8333, 0.6667, 0.3674], ["Ga", 0.8333, 0.1667, 0.3674], ["N", 0.1667, 0.6667, 0.3541], ["N", 0.3333, 1.0, 0.3541], ["N", 0.1667, 0.1667, 0.3541], ["N", 0.3333, 0.5, 0.3541], ["N", 0.5, 0.8333, 0.3541], ["N", 0.5, 0.3333, 0.3541], ["N", 0.6667, 0.6667, 0.3541], ["N", 0.8333, 1.0, 0.3541], ["N", 0.6667, 0.1667, 0.3541], ["N", 0.8333, 0.5, 0.3541], ["N", 0.0, 0.8333, 0.3541], ["N", 1.0, 0.3333, 0.3541], ["H", 0.3333, 1.0, 0.3329], ["H", 0.1667, 0.1667, 0.3329], ["H", 0.3333, 0.5, 0.3329], ["H", 0.5, 0.8333, 0.3329], ["H", 0.6667, 0.6667, 0.3329], ["H", 0.6667, 0.1667, 0.3329], ["H", 0.8333, 0.5, 0.3329], ["H", 0.0, 0.8333, 0.3329], ["H", 1.0, 0.3333, 0.3329], ["Ga", 0.9897, 0.4883, 0.9982], ["Ga", 0.1678, 0.8354, 0.0084], ["Ga", 0.9945, 0.0087, 0.9986], ["Ga", 0.1781, 0.3357, 0.9985], ["Ga", 0.3232, 0.6687, 0.9986], ["Ga", 0.3264, 0.1574, 0.9982], ["Ga", 0.5012, 0.5132, 0.9998], ["Ga", 0.6655, 0.8306, 0.9982], ["Ga", 0.5107, 0.0008, 0.9987], ["Ga", 0.6572, 0.3385, 0.9976], ["Ga", 0.8442, 0.6716, 0.9984], ["Ga", 0.8355, 0.1718, 0.0088], ["N", 0.1532, 0.6599, 0.0141], ["N", 0.3421, 0.9993, 0.0138], ["N", 0.1658, 0.1649, 0.013], ["N", 0.3312, 0.5074, 0.0136], ["N", 0.498, 0.8302, 0.0124], ["N", 0.4893, 0.3338, 0.012], ["N", 0.6783, 0.6729, 0.0132], ["N", 0.8278, 0.9998, 0.0146], ["N", 0.6673, 0.175, 0.0133], ["N", 0.8287, 0.4981, 0.0124], ["N", 0.003, 0.8443, 0.0133], ["N", 0.0085, 0.3338, 0.014], ["Ga", 0.1654, 0.6635, 0.0547], ["Ga", 0.3367, 0.0025, 0.0547], ["Ga", 0.1668, 0.1667, 0.0534], ["Ga", 0.3333, 0.5009, 0.0537], ["Ga", 0.4999, 0.8324, 0.0531], ["Ga", 0.4984, 0.3338, 0.0529], ["Ga", 0.6684, 0.6675, 0.0535], ["Ga", 0.8325, 0.9976, 0.055], ["Ga", 0.6646, 0.1681, 0.0546], ["Ga", 0.8325, 0.4997, 0.0531], ["Ga", 0.9977, 0.8344, 0.0545], ["Ga", 0.0041, 0.3359, 0.0548], ["N", 0.0, 0.5, 0.0673], ["N", 0.1667, 0.8333, 0.0673], ["N", 0.0, 0.0, 0.0673], ["N", 0.1667, 0.3333, 0.0673], ["N", 0.3333, 0.6667, 0.0673], ["N", 0.3333, 0.1667, 0.0673], ["N", 0.5, 0.5, 0.0673], ["N", 0.6667, 0.8333, 0.0673], ["N", 0.5, 0.0, 0.0673], ["N", 0.6667, 0.3333, 0.0673], ["N", 0.8333, 0.6667, 0.0673], ["N", 0.8333, 0.1667, 0.0673], ["Ga", 0.0, 0.5, 0.108], ["Ga", 0.1667, 0.8333, 0.108], ["Ga", 0.0, 0.0, 0.108], ["Ga", 0.1667, 0.3333, 0.108], ["Ga", 0.3333, 0.6667, 0.108], ["Ga", 0.3333, 0.1667, 0.108], ["Ga", 0.5, 0.5, 0.108], ["Ga", 0.6667, 0.8333, 0.108], ["Ga", 0.5, 0.0, 0.108], ["Ga", 0.6667, 0.3333, 0.108], ["Ga", 0.8333, 0.6667, 0.108], ["Ga", 0.8333, 0.1667, 0.108], ["N", 0.1667, 0.6667, 0.1213], ["N", 0.3333, 1.0, 0.1213], ["N", 0.1667, 0.1667, 0.1213], ["N", 0.3333, 0.5, 0.1213], ["N", 0.5, 0.8333, 0.1213], ["N", 0.5, 0.3333, 0.1213], ["N", 0.6667, 0.6667, 0.1213], ["N", 0.8333, 1.0, 0.1213], ["N", 0.6667, 0.1667, 0.1213], ["N", 0.8333, 0.5, 0.1213], ["N", 0.0, 0.8333, 0.1213], ["N", 1.0, 0.3333, 0.1213], ["Ga", 0.1667, 0.6667, 0.162], ["Ga", 0.3333, 1.0, 0.162], ["Ga", 0.1667, 0.1667, 0.162], ["Ga", 0.3333, 0.5, 0.162], ["Ga", 0.5, 0.8333, 0.162], ["Ga", 0.5, 0.3333, 0.162], ["Ga", 0.6667, 0.6667, 0.162], ["Ga", 0.8333, 1.0, 0.162], ["Ga", 0.6667, 0.1667, 0.162], ["Ga", 0.8333, 0.5, 0.162], ["Ga", 0.0, 0.8333, 0.162], ["Ga", 1.0, 0.3333, 0.162], ["N", 0.0, 0.5, 0.1753], ["N", 0.1667, 0.8333, 0.1753], ["N", 0.0, 0.0, 0.1753], ["N", 0.1667, 0.3333, 0.1753], ["N", 0.3333, 0.6667, 0.1753], ["N", 0.3333, 0.1667, 0.1753], ["N", 0.5, 0.5, 0.1753], ["N", 0.6667, 0.8333, 0.1753], ["N", 0.5, 0.0, 0.1753], ["N", 0.6667, 0.3333, 0.1753], ["N", 0.8333, 0.6667, 0.1753], ["N", 0.8333, 0.1667, 0.1753], ["Ga", 0.0, 0.5, 0.216], ["Ga", 0.1667, 0.8333, 0.216], ["Ga", 0.0, 0.0, 0.216], ["Ga", 0.1667, 0.3333, 0.216], ["Ga", 0.3333, 0.6667, 0.216], ["Ga", 0.3333, 0.1667, 0.216], ["Ga", 0.5, 0.5, 0.216], ["Ga", 0.6667, 0.8333, 0.216], ["Ga", 0.5, 0.0, 0.216], ["Ga", 0.6667, 0.3333, 0.216], ["Ga", 0.8333, 0.6667, 0.216], ["Ga", 0.8333, 0.1667, 0.216], ["N", 0.1667, 0.6667, 0.2293], ["N", 0.3333, 1.0, 0.2293], ["N", 0.1667, 0.1667, 0.2293], ["N", 0.3333, 0.5, 0.2293], ["N", 0.5, 0.8333, 0.2293], ["N", 0.5, 0.3333, 0.2293], ["N", 0.6667, 0.6667, 0.2293], ["N", 0.8333, 1.0, 0.2293], ["N", 0.6667, 0.1667, 0.2293], ["N", 0.8333, 0.5, 0.2293], ["N", 0.0, 0.8333, 0.2293], ["N", 1.0, 0.3333, 0.2293], ["H", 0.3333, 1.0, 0.2505], ["H", 0.1667, 0.1667, 0.2505], ["H", 0.3333, 0.5, 0.2505], ["H", 0.5, 0.8333, 0.2505], ["H", 0.6667, 0.6667, 0.2505], ["H", 0.6667, 0.1667, 0.2505], ["H", 0.8333, 0.5, 0.2505], ["H", 0.0, 0.8333, 0.2505], ["H", 1.0, 0.3333, 0.2505], ["Ca", 0.478, 0.7839, 0.9391], ["Sm", 0.6067, 0.0296, 0.8725], ["O", 0.9072, 0.6948, 0.9618], ["Sm", 0.5685, 0.8882, 0.6403], ["O", 0.3121, 0.1129, 0.6806], ["O", 0.1466, 0.1242, 0.732], ["O", 0.0517, 0.5634, 0.7898], ["O", 0.3769, 0.2474, 0.9137], ["Sm", 0.4661, 0.6262, 0.6981], ["Sm", 0.0956, 0.9309, 0.7002], ["O", 0.4394, 0.9721, 0.6213], ["O", 0.1786, 0.8084, 0.6792], ["O", 0.9116, 0.5568, 0.7312], ["O", 0.8796, 0.1449, 0.728], ["O", 0.4212, 0.5424, 0.7882], ["O", 0.8314, 0.4755, 0.8625], ["Ca", 0.9445, 0.0331, 0.8726], ["O", 0.1314, 0.3079, 0.6238], ["O", 0.1494, 0.8528, 0.8553], ["O", 0.5982, 0.016, 0.8251], ["Ca", 0.2862, 0.0611, 0.761], ["O", 0.7956, 0.6251, 0.7851], ["O", 0.2781, 0.6952, 0.9627], ["Sm", 0.4892, 0.1414, 0.9356], ["Sm", 0.7789, 0.0813, 0.9389], ["O", 0.2148, 0.1769, 0.8566], ["O", 0.7049, 0.9302, 0.9058], ["O", 0.2213, 0.3405, 0.9613], ["O", 0.336, 0.9656, 0.8006], ["O", 0.0388, 0.9088, 0.7845], ["Ca", 0.5571, 0.4258, 0.7726], ["O", 0.7506, 0.9128, 0.7867], ["Sm", 0.6077, 0.3903, 0.8696], ["O", 0.7625, 0.0864, 0.6204], ["Sm", 0.7677, 0.6161, 0.7122], ["Ca", 0.8745, 0.3258, 0.7533], ["O", 0.5066, 0.1597, 0.8611], ["O", 0.3322, 0.2095, 0.7988], ["O", 0.5919, 0.0147, 0.6778], ["O", 0.3105, 0.6698, 0.6846], ["O", 0.9941, 0.0475, 0.6763], ["Ca", 0.9029, 0.2865, 0.6408], ["O", 0.2036, 0.4362, 0.8322], ["O", 0.1322, 0.4576, 0.7366], ["O", 0.5179, 0.5909, 0.9656], ["O", 0.9634, 0.0224, 0.826], ["Sm", 0.1712, 0.0201, 0.8227], ["O", 0.4683, 0.4738, 0.8648], ["Ca", 0.2097, 0.7799, 0.6367], ["Sm", 0.8227, 0.1188, 0.8135], ["Sm", 0.0166, 0.7111, 0.7666], ["O", 0.2866, 0.0817, 0.9624], ["O", 0.0288, 0.5273, 0.625], ["O", 0.6893, 0.8721, 0.9612], ["Sm", 0.1671, 0.4516, 0.787], ["Sm", 0.9567, 0.0344, 0.7597], ["O", 0.3544, 0.6895, 0.6234], ["O", 0.7956, 0.7749, 0.8573], ["Ca", 0.2513, 0.7393, 0.8813], ["Sm", 0.479, 0.4669, 0.9302], ["Ca", 0.2373, 0.3716, 0.8778], ["O", 0.0476, 0.9343, 0.9111], ["O", 0.1803, 0.845, 0.7348], ["Sm", 0.0916, 0.2786, 0.7094], ["Sm", 0.5272, 0.1636, 0.8131], ["O", 0.9654, 0.0377, 0.9617], ["O", 0.3596, 0.199, 0.6215], ["O", 0.3584, 0.9284, 0.9118], ["O", 0.6791, 0.8034, 0.6182], ["O", 0.0399, 0.9912, 0.6207], ["O", 0.6419, 0.4249, 0.6842], ["O", 0.3704, 0.5721, 0.9113], ["O", 0.5504, 0.5372, 0.7299], ["Ca", 0.5116, 0.1677, 0.6489], ["O", 0.5631, 0.0266, 0.9614], ["Ca", 0.8257, 0.8099, 0.9359], ["Sm", 0.4421, 0.3063, 0.7063], ["O", 0.6192, 0.3411, 0.96], ["Ca", 0.8257, 0.4891, 0.9375], ["Ca", 0.9385, 0.7073, 0.8787], ["O", 0.4554, 0.8034, 0.8621], ["Ca", 0.8213, 0.5207, 0.65], ["O", 0.7473, 0.2662, 0.7941], ["Ca", 0.4048, 0.8215, 0.8176], ["Ca", 0.154, 0.4831, 0.938], ["Ca", 0.2193, 0.5009, 0.6501], ["Ca", 0.9069, 0.3419, 0.8849], ["O", 0.8305, 0.1531, 0.8588], ["O", 0.5344, 0.8129, 0.7257], ["O", 0.65, 0.7798, 0.674], ["Sm", 0.1505, 0.147, 0.9356], ["O", 0.9942, 0.2379, 0.7811], ["Sm", 0.8299, 0.8073, 0.813], ["O", 0.9542, 0.421, 0.9627], ["Sm", 0.8535, 0.8435, 0.6464], ["Sm", 0.1025, 0.5971, 0.7058], ["Sm", 0.7338, 0.9577, 0.7045], ["Ca", 0.5999, 0.726, 0.7607], ["Ca", 0.1489, 0.805, 0.9394], ["O", 0.0228, 0.4038, 0.6802], ["O", 0.4878, 0.2397, 0.7446], ["Ca", 0.581, 0.7005, 0.8776], ["O", 0.8503, 0.6786, 0.6204], ["O", 0.0557, 0.6096, 0.9096], ["Sm", 0.375, 0.3904, 0.8243], ["O", 0.7035, 0.2043, 0.912], ["O", 0.6884, 0.5683, 0.9099], ["O", 0.2994, 0.3842, 0.6836], ["O", 0.8368, 0.8443, 0.7298], ["O", 0.7051, 0.326, 0.6237], ["Ca", 0.8342, 0.4751, 0.8151], ["Sm", 0.1883, 0.1682, 0.6481], ["Ca", 0.2782, 0.0492, 0.883], ["O", 0.5921, 0.3917, 0.8224], ["O", 0.9034, 0.7304, 0.6784], ["O", 0.0432, 0.2505, 0.9086], ["Ca", 0.3893, 0.8953, 0.7041]]}, "structure_after_r2scan": {"lattice_angstrom": [[9.567, 5.524, 0.0], [-9.567, 5.524, 0.0], [0.0, 0.0, 48.09]], "sites_fractional": [["Ga", 0.0009, 0.5023, 0.5866], ["Ga", 0.1665, 0.8353, 0.5729], ["Ga", 0.0086, 0.0009, 0.5838], ["Ga", 0.1586, 0.3279, 0.5847], ["Ga", 0.3386, 0.6696, 0.583], ["Ga", 0.3381, 0.1719, 0.5841], ["Ga", 0.5016, 0.4988, 0.5768], ["Ga", 0.6693, 0.8304, 0.5824], ["Ga", 0.4934, 0.9969, 0.5846], ["Ga", 0.6758, 0.3312, 0.5864], ["Ga", 0.8339, 0.665, 0.5831], ["Ga", 0.8219, 0.1471, 0.5853], ["N", 0.1681, 0.6662, 0.5698], ["N", 0.3332, 0.0043, 0.5688], ["N", 0.1711, 0.1701, 0.5699], ["N", 0.331, 0.4968, 0.5707], ["N", 0.5032, 0.8358, 0.5697], ["N", 0.5091, 0.3349, 0.5702], ["N", 0.6679, 0.6636, 0.5684], ["N", 0.8389, 0.9939, 0.5695], ["N", 0.6619, 0.1607, 0.5707], ["N", 0.8363, 0.4992, 0.5707], ["N", 0.9983, 0.8318, 0.5683], ["N", 0.9918, 0.3291, 0.572], ["Ga", 0.1658, 0.6631, 0.5288], ["Ga", 0.3367, 0.0036, 0.5283], ["Ga", 0.1671, 0.1673, 0.5299], ["Ga", 0.3312, 0.4988, 0.5293], ["Ga", 0.5011, 0.8348, 0.5297], ["Ga", 0.5023, 0.3322, 0.5294], ["Ga", 0.6681, 0.6678, 0.5284], ["Ga", 0.8344, 0.0002, 0.5296], ["Ga", 0.6666, 0.1662, 0.5305], ["Ga", 0.8336, 0.4991, 0.5304], ["Ga", 0.9968, 0.8336, 0.5281], ["Ga", 0.9976, 0.3322, 0.531], ["N", 0.0, 0.5, 0.5161], ["N", 0.1667, 0.8333, 0.5161], ["N", 0.0, 0.0, 0.5161], ["N", 0.1667, 0.3333, 0.5161], ["N", 0.3333, 0.6667, 0.5161], ["N", 0.3333, 0.1667, 0.5161], ["N", 0.5, 0.5, 0.5161], ["N", 0.6667, 0.8333, 0.5161], ["N", 0.5, 0.0, 0.5161], ["N", 0.6667, 0.3333, 0.5161], ["N", 0.8333, 0.6667, 0.5161], ["N", 0.8333, 0.1667, 0.5161], ["Ga", 0.0, 0.5, 0.4754], ["Ga", 0.1667, 0.8333, 0.4754], ["Ga", 0.0, 0.0, 0.4754], ["Ga", 0.1667, 0.3333, 0.4754], ["Ga", 0.3333, 0.6667, 0.4754], ["Ga", 0.3333, 0.1667, 0.4754], ["Ga", 0.5, 0.5, 0.4754], ["Ga", 0.6667, 0.8333, 0.4754], ["Ga", 0.5, 0.0, 0.4754], ["Ga", 0.6667, 0.3333, 0.4754], ["Ga", 0.8333, 0.6667, 0.4754], ["Ga", 0.8333, 0.1667, 0.4754], ["N", 0.1667, 0.6667, 0.4621], ["N", 0.3333, 1.0, 0.4621], ["N", 0.1667, 0.1667, 0.4621], ["N", 0.3333, 0.5, 0.4621], ["N", 0.5, 0.8333, 0.4621], ["N", 0.5, 0.3333, 0.4621], ["N", 0.6667, 0.6667, 0.4621], ["N", 0.8333, 1.0, 0.4621], ["N", 0.6667, 0.1667, 0.4621], ["N", 0.8333, 0.5, 0.4621], ["N", 0.0, 0.8333, 0.4621], ["N", 1.0, 0.3333, 0.4621], ["Ga", 0.1667, 0.6667, 0.4214], ["Ga", 0.3333, 1.0, 0.4214], ["Ga", 0.1667, 0.1667, 0.4214], ["Ga", 0.3333, 0.5, 0.4214], ["Ga", 0.5, 0.8333, 0.4214], ["Ga", 0.5, 0.3333, 0.4214], ["Ga", 0.6667, 0.6667, 0.4214], ["Ga", 0.8333, 1.0, 0.4214], ["Ga", 0.6667, 0.1667, 0.4214], ["Ga", 0.8333, 0.5, 0.4214], ["Ga", 0.0, 0.8333, 0.4214], ["Ga", 1.0, 0.3333, 0.4214], ["N", 0.0, 0.5, 0.4081], ["N", 0.1667, 0.8333, 0.4081], ["N", 0.0, 0.0, 0.4081], ["N", 0.1667, 0.3333, 0.4081], ["N", 0.3333, 0.6667, 0.4081], ["N", 0.3333, 0.1667, 0.4081], ["N", 0.5, 0.5, 0.4081], ["N", 0.6667, 0.8333, 0.4081], ["N", 0.5, 0.0, 0.4081], ["N", 0.6667, 0.3333, 0.4081], ["N", 0.8333, 0.6667, 0.4081], ["N", 0.8333, 0.1667, 0.4081], ["Ga", 0.0, 0.5, 0.3674], ["Ga", 0.1667, 0.8333, 0.3674], ["Ga", 0.0, 0.0, 0.3674], ["Ga", 0.1667, 0.3333, 0.3674], ["Ga", 0.3333, 0.6667, 0.3674], ["Ga", 0.3333, 0.1667, 0.3674], ["Ga", 0.5, 0.5, 0.3674], ["Ga", 0.6667, 0.8333, 0.3674], ["Ga", 0.5, 0.0, 0.3674], ["Ga", 0.6667, 0.3333, 0.3674], ["Ga", 0.8333, 0.6667, 0.3674], ["Ga", 0.8333, 0.1667, 0.3674], ["N", 0.1667, 0.6667, 0.3541], ["N", 0.3333, 1.0, 0.3541], ["N", 0.1667, 0.1667, 0.3541], ["N", 0.3333, 0.5, 0.3541], ["N", 0.5, 0.8333, 0.3541], ["N", 0.5, 0.3333, 0.3541], ["N", 0.6667, 0.6667, 0.3541], ["N", 0.8333, 1.0, 0.3541], ["N", 0.6667, 0.1667, 0.3541], ["N", 0.8333, 0.5, 0.3541], ["N", 0.0, 0.8333, 0.3541], ["N", 1.0, 0.3333, 0.3541], ["H", 0.3333, 1.0, 0.3329], ["H", 0.1667, 0.1667, 0.3329], ["H", 0.3333, 0.5, 0.3329], ["H", 0.5, 0.8333, 0.3329], ["H", 0.6667, 0.6667, 0.3329], ["H", 0.6667, 0.1667, 0.3329], ["H", 0.8333, 0.5, 0.3329], ["H", 0.0, 0.8333, 0.3329], ["H", 1.0, 0.3333, 0.3329], ["Ga", 0.9896, 0.4866, 0.999], ["Ga", 0.1689, 0.835, 0.0079], ["Ga", 0.9955, 0.007, 0.999], ["Ga", 0.1796, 0.334, 0.9984], ["Ga", 0.3234, 0.667, 0.9991], ["Ga", 0.3266, 0.156, 0.9987], ["Ga", 0.5013, 0.5128, 0.9997], ["Ga", 0.6668, 0.8299, 0.9978], ["Ga", 0.512, 0.0004, 0.9997], ["Ga", 0.6586, 0.3386, 0.9988], ["Ga", 0.8453, 0.6697, 0.999], ["Ga", 0.8363, 0.1726, 0.0083], ["N", 0.1535, 0.6594, 0.0144], ["N", 0.3429, 0.9986, 0.0141], ["N", 0.1664, 0.164, 0.0132], ["N", 0.3312, 0.5056, 0.0138], ["N", 0.4989, 0.8286, 0.0126], ["N", 0.4891, 0.3335, 0.0123], ["N", 0.6789, 0.6719, 0.0132], ["N", 0.8288, 0.0004, 0.0144], ["N", 0.6684, 0.1751, 0.0139], ["N", 0.8299, 0.4973, 0.0133], ["N", 0.004, 0.8434, 0.0136], ["N", 0.0103, 0.3329, 0.0142], ["Ga", 0.1653, 0.6637, 0.0547], ["Ga", 0.3366, 0.0022, 0.0547], ["Ga", 0.1667, 0.1668, 0.0534], ["Ga", 0.333, 0.5006, 0.0536], ["Ga", 0.5, 0.832, 0.0532], ["Ga", 0.498, 0.3338, 0.053], ["Ga", 0.6685, 0.6675, 0.0533], ["Ga", 0.8324, 0.9978, 0.0546], ["Ga", 0.665, 0.1683, 0.0547], ["Ga", 0.8326, 0.4997, 0.0535], ["Ga", 0.9981, 0.8344, 0.0544], ["Ga", 0.0042, 0.3355, 0.0547], ["N", 0.0, 0.5, 0.0673], ["N", 0.1667, 0.8333, 0.0673], ["N", 0.0, 0.0, 0.0673], ["N", 0.1667, 0.3333, 0.0673], ["N", 0.3333, 0.6667, 0.0673], ["N", 0.3333, 0.1667, 0.0673], ["N", 0.5, 0.5, 0.0673], ["N", 0.6667, 0.8333, 0.0673], ["N", 0.5, 0.0, 0.0673], ["N", 0.6667, 0.3333, 0.0673], ["N", 0.8333, 0.6667, 0.0673], ["N", 0.8333, 0.1667, 0.0673], ["Ga", 0.0, 0.5, 0.108], ["Ga", 0.1667, 0.8333, 0.108], ["Ga", 0.0, 0.0, 0.108], ["Ga", 0.1667, 0.3333, 0.108], ["Ga", 0.3333, 0.6667, 0.108], ["Ga", 0.3333, 0.1667, 0.108], ["Ga", 0.5, 0.5, 0.108], ["Ga", 0.6667, 0.8333, 0.108], ["Ga", 0.5, 0.0, 0.108], ["Ga", 0.6667, 0.3333, 0.108], ["Ga", 0.8333, 0.6667, 0.108], ["Ga", 0.8333, 0.1667, 0.108], ["N", 0.1667, 0.6667, 0.1213], ["N", 0.3333, 1.0, 0.1213], ["N", 0.1667, 0.1667, 0.1213], ["N", 0.3333, 0.5, 0.1213], ["N", 0.5, 0.8333, 0.1213], ["N", 0.5, 0.3333, 0.1213], ["N", 0.6667, 0.6667, 0.1213], ["N", 0.8333, 1.0, 0.1213], ["N", 0.6667, 0.1667, 0.1213], ["N", 0.8333, 0.5, 0.1213], ["N", 0.0, 0.8333, 0.1213], ["N", 1.0, 0.3333, 0.1213], ["Ga", 0.1667, 0.6667, 0.162], ["Ga", 0.3333, 1.0, 0.162], ["Ga", 0.1667, 0.1667, 0.162], ["Ga", 0.3333, 0.5, 0.162], ["Ga", 0.5, 0.8333, 0.162], ["Ga", 0.5, 0.3333, 0.162], ["Ga", 0.6667, 0.6667, 0.162], ["Ga", 0.8333, 1.0, 0.162], ["Ga", 0.6667, 0.1667, 0.162], ["Ga", 0.8333, 0.5, 0.162], ["Ga", 0.0, 0.8333, 0.162], ["Ga", 1.0, 0.3333, 0.162], ["N", 0.0, 0.5, 0.1753], ["N", 0.1667, 0.8333, 0.1753], ["N", 0.0, 0.0, 0.1753], ["N", 0.1667, 0.3333, 0.1753], ["N", 0.3333, 0.6667, 0.1753], ["N", 0.3333, 0.1667, 0.1753], ["N", 0.5, 0.5, 0.1753], ["N", 0.6667, 0.8333, 0.1753], ["N", 0.5, 0.0, 0.1753], ["N", 0.6667, 0.3333, 0.1753], ["N", 0.8333, 0.6667, 0.1753], ["N", 0.8333, 0.1667, 0.1753], ["Ga", 0.0, 0.5, 0.216], ["Ga", 0.1667, 0.8333, 0.216], ["Ga", 0.0, 0.0, 0.216], ["Ga", 0.1667, 0.3333, 0.216], ["Ga", 0.3333, 0.6667, 0.216], ["Ga", 0.3333, 0.1667, 0.216], ["Ga", 0.5, 0.5, 0.216], ["Ga", 0.6667, 0.8333, 0.216], ["Ga", 0.5, 0.0, 0.216], ["Ga", 0.6667, 0.3333, 0.216], ["Ga", 0.8333, 0.6667, 0.216], ["Ga", 0.8333, 0.1667, 0.216], ["N", 0.1667, 0.6667, 0.2293], ["N", 0.3333, 1.0, 0.2293], ["N", 0.1667, 0.1667, 0.2293], ["N", 0.3333, 0.5, 0.2293], ["N", 0.5, 0.8333, 0.2293], ["N", 0.5, 0.3333, 0.2293], ["N", 0.6667, 0.6667, 0.2293], ["N", 0.8333, 1.0, 0.2293], ["N", 0.6667, 0.1667, 0.2293], ["N", 0.8333, 0.5, 0.2293], ["N", 0.0, 0.8333, 0.2293], ["N", 1.0, 0.3333, 0.2293], ["H", 0.3333, 1.0, 0.2505], ["H", 0.1667, 0.1667, 0.2505], ["H", 0.3333, 0.5, 0.2505], ["H", 0.5, 0.8333, 0.2505], ["H", 0.6667, 0.6667, 0.2505], ["H", 0.6667, 0.1667, 0.2505], ["H", 0.8333, 0.5, 0.2505], ["H", 0.0, 0.8333, 0.2505], ["H", 1.0, 0.3333, 0.2505], ["Ca", 0.48, 0.7935, 0.9409], ["Sm", 0.5963, 0.0253, 0.8726], ["O", 0.9101, 0.6885, 0.9629], ["Sm", 0.5281, 0.8507, 0.6444], ["O", 0.3283, 0.1188, 0.6824], ["O", 0.1611, 0.1482, 0.733], ["O", 0.0863, 0.5998, 0.7961], ["O", 0.3816, 0.2436, 0.9135], ["Sm", 0.4314, 0.624, 0.7036], ["Sm", 0.0855, 0.943, 0.7012], ["O", 0.435, 0.9692, 0.6212], ["O", 0.1727, 0.8183, 0.6786], ["O", 0.9189, 0.5625, 0.7332], ["O", 0.8747, 0.1656, 0.7282], ["O", 0.435, 0.5715, 0.7909], ["O", 0.8395, 0.4822, 0.8636], ["Ca", 0.9272, 0.0267, 0.8723], ["O", 0.1388, 0.317, 0.6225], ["O", 0.1757, 0.8421, 0.855], ["O", 0.5806, 0.0143, 0.8243], ["Ca", 0.289, 0.0795, 0.7615], ["O", 0.8074, 0.6277, 0.7857], ["O", 0.2756, 0.6942, 0.9636], ["Sm", 0.4952, 0.1433, 0.9366], ["Sm", 0.7973, 0.0906, 0.9385], ["O", 0.1682, 0.1365, 0.867], ["O", 0.7143, 0.9322, 0.9049], ["O", 0.2227, 0.3376, 0.961], ["O", 0.3175, 0.9719, 0.799], ["O", 0.034, 0.9184, 0.7859], ["Ca", 0.5798, 0.4531, 0.7735], ["O", 0.7449, 0.9231, 0.7849], ["Sm", 0.61, 0.3873, 0.873], ["O", 0.7851, 0.0888, 0.6213], ["Sm", 0.7684, 0.6335, 0.7138], ["Ca", 0.8372, 0.3225, 0.7517], ["O", 0.4894, 0.1557, 0.8604], ["O", 0.325, 0.2254, 0.8024], ["O", 0.5905, 0.0311, 0.6771], ["O", 0.3303, 0.7071, 0.6754], ["O", 0.9982, 0.0725, 0.677], ["Ca", 0.8927, 0.2881, 0.642], ["O", 0.1985, 0.4288, 0.8343], ["O", 0.2064, 0.5151, 0.7307], ["O", 0.5125, 0.5936, 0.9662], ["O", 0.9554, 0.0325, 0.825], ["Sm", 0.1664, 0.03, 0.8251], ["O", 0.4609, 0.471, 0.8707], ["Ca", 0.2004, 0.778, 0.6364], ["Sm", 0.813, 0.127, 0.8129], ["Sm", 0.0375, 0.7305, 0.7684], ["O", 0.2853, 0.0768, 0.9632], ["O", 0.0218, 0.5283, 0.6247], ["O", 0.6945, 0.8703, 0.9609], ["Sm", 0.1759, 0.4665, 0.7878], ["Sm", 0.9611, 0.052, 0.7605], ["O", 0.3348, 0.6795, 0.6201], ["O", 0.8086, 0.782, 0.8583], ["Ca", 0.2679, 0.7125, 0.8862], ["Sm", 0.4679, 0.4693, 0.9291], ["Ca", 0.2188, 0.352, 0.8778], ["O", 0.0525, 0.9065, 0.9135], ["O", 0.1916, 0.8681, 0.7348], ["Sm", 0.0939, 0.2925, 0.7087], ["Sm", 0.5207, 0.1734, 0.8116], ["O", 0.9683, 0.0318, 0.9619], ["O", 0.3697, 0.2026, 0.6208], ["O", 0.3737, 0.9195, 0.9123], ["O", 0.6546, 0.7886, 0.6188], ["O", 0.0464, 0.9948, 0.6206], ["O", 0.6492, 0.4339, 0.6861], ["O", 0.3552, 0.5812, 0.9117], ["O", 0.5505, 0.5536, 0.7336], ["Ca", 0.5156, 0.1653, 0.6485], ["O", 0.5684, 0.024, 0.963], ["Ca", 0.8267, 0.7999, 0.9365], ["Sm", 0.4472, 0.3156, 0.7079], ["O", 0.6243, 0.3446, 0.9616], ["Ca", 0.8242, 0.4841, 0.9379], ["Ca", 0.9582, 0.7113, 0.8789], ["O", 0.4609, 0.794, 0.8618], ["Ca", 0.8155, 0.5274, 0.65], ["O", 0.7459, 0.2836, 0.7943], ["Ca", 0.3517, 0.8228, 0.8231], ["Ca", 0.1477, 0.4785, 0.9395], ["Ca", 0.2128, 0.5044, 0.6485], ["Ca", 0.9085, 0.3474, 0.8853], ["O", 0.8241, 0.158, 0.859], ["O", 0.5185, 0.8359, 0.7269], ["O", 0.6405, 0.7753, 0.678], ["Sm", 0.1509, 0.137, 0.9334], ["O", 0.9902, 0.2639, 0.7789], ["Sm", 0.8193, 0.8084, 0.8121], ["O", 0.9475, 0.4111, 0.9639], ["Sm", 0.8465, 0.8564, 0.6457], ["Sm", 0.1047, 0.6188, 0.7042], ["Sm", 0.7238, 0.9726, 0.7046], ["Ca", 0.5693, 0.7496, 0.7632], ["Ca", 0.145, 0.7948, 0.9402], ["O", 0.0228, 0.4182, 0.6799], ["O", 0.5042, 0.2556, 0.749], ["Ca", 0.5943, 0.7082, 0.879], ["O", 0.8471, 0.685, 0.62], ["O", 0.0544, 0.5976, 0.9109], ["Sm", 0.399, 0.426, 0.8257], ["O", 0.7069, 0.2211, 0.9116], ["O", 0.6916, 0.5758, 0.9116], ["O", 0.2996, 0.3903, 0.6819], ["O", 0.8653, 0.8706, 0.7284], ["O", 0.7069, 0.3272, 0.6239], ["Ca", 0.8433, 0.4876, 0.817], ["Sm", 0.1989, 0.1821, 0.648], ["Ca", 0.277, 0.0277, 0.8847], ["O", 0.6034, 0.4112, 0.8248], ["O", 0.9003, 0.7367, 0.6777], ["O", 0.024, 0.2414, 0.9112], ["Ca", 0.3845, 0.9273, 0.7023]]}, "definitions": "The barrier for holes is the channel's valence edge less the insulator's, and that for electrons is the insulator's conduction edge less the channel's. By our own rule, the glass's valence edge passes over one filled level for every 20 anions, which in oxides usually puts it 0.2 to 0.7 eV under the highest, and with nitrogen can put it further. Its conduction edge passes over up to as many empty levels that are spread over fewer than ten atoms.", "run_times": ["r²SCAN and HSE06 on the channel's crystal in our DFT code (4 atoms): 11 s on 16 vCPUs (Intel Xeon).", "melt, quench and vibrations of the glass with PET-MAD, 6 runs (99 atoms): 1,179 to 1,565 s each on 4 vCPUs (AMD EPYC).", "r²SCAN relaxation of the glass in our DFT code, 6 runs (99 atoms): 153 to 1,030 s each on 16 vCPUs (AMD EPYC, Intel Xeon).", "levels of the glass in our DFT code, once with HSE06 and twice with dielectric-dependent PBE0, 6 runs (99 atoms): 249 to 1,017 s each on 16 vCPUs (AMD EPYC, Intel Xeon).", "melt and quench of the insulator on the channel with PET-MAD, 10 runs (285 atoms): 879 to 1,472 s each on 16 vCPUs (AMD EPYC, Intel Xeon).", "r²SCAN relaxation of the stack in our DFT code, 10 runs (375 atoms): 593 to 1,006 s each on 16 vCPUs (AMD EPYC, Intel Xeon)."]}